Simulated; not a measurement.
{"formula": "BaAu6In4", "space_group": "P-6", "property": "Bader charges", "method": {"name": "r²SCAN, with Bader's analysis of the density", "program": "our DFT code", "known_error": "In our tests on over 100 crystals, our DFT code's and VASP's mean charges of an element differed by 0.01 e in the median, and by about 0.3 e at most, in perchlorates, where our DFT code's match a calculation with all the electrons."}, "notes": ["Sites are numbered by element in the order of the structure's list, and are given only where an element's atoms differ by 0.05 e or more.", "A Bader charge is not an oxidation state: in a salt it's usually smaller, and in an alloy it also counts how the atoms share the space.", "Our own script averages the atoms' charges, and gives any maximum of the density on a bond between two like atoms of a non-metal or metalloid to those atoms.", "Electrons between the atoms, as in an electride, count as an atom's unless the density has a maximum there.", "The values leave out spin–orbit coupling."], "values": {"mean_charges_e": {"Ba": 1.35, "Au": -0.65, "In": 0.64}, "charges_of_unlike_sites_e": {"Au1": -0.61, "Au2": -0.69, "In1": 0.78, "In2": 0.59}, "mean_basin_volumes_Å3": {"Ba": 26.5, "Au": 23.9, "In": 19.2}}, "structure": {"cell": {"a": 7.848, "c": 4.626}, "sites": [["Ba", "1a", 0, 0, 0], ["Au", "3j", 0.4835, 0.0949, 0], ["Au", "3k", 0.1328, 0.4011, 0.5], ["In", "1c", "1/3", "2/3", 0], ["In", "3k", 0.4049, 0.2825, 0.5]], "relaxed_in": "r²SCAN", "starting_structure": "a calculated one from the Alexandria database"}, "ground_state": {"method": "r²SCAN", "program": "our DFT code", "energy_above_hull_meV_per_atom": 34, "magnetic_order": "none"}, "run_times": {"this_property": ["Our DFT code, r²SCAN single point with Bader charges (11 atoms, 539 k-points): 60 s on 4 vCPUs (AMD EPYC)."]}}